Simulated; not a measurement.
{"formula": "Ti3CSb", "space_group": "Cmcm", "property": "electric field gradients and quadrupole couplings", "method": {"name": "r²SCAN", "program": "dft", "known_error": "In our tests on 74 crystals, 83 quadrupole couplings of various elements lay typically 10% from the measured ones, and within 25% four times in five, though small ones can be far off."}, "notes": ["The gradients are for atoms at rest. Vzz is the tensor's principal value of largest size. A coupling is the size of eQVzz/h, for the isotope's tabulated quadrupole moment Q (Stone, IAEA, INDC(NDS)-0833, 2021). A site's number counts its element's sites in the structure's order.", "Spin–orbit coupling is left out, which can move the gradients at and beside Sb. In our tests it moved some heavy elements' by next to nothing, and Bi's in Bi₂Se₃ by over half."], "caution": "Some of these results are doubtful; see the notes after them.", "structure": {"cell": {"a": 3.292, "b": 11.114, "c": 8.353}, "sites": [["Ti", "4c", 0, 0.0393, 0.25], ["Ti", "8f", 0, 0.3811, 0.0441], ["C", "4a", 0, 0, 0], ["Sb", "4c", 0, 0.746, 0.25]], "relaxed_in": "r²SCAN", "starting_structure": "a calculated one from the Alexandria database"}, "values": {"sites": {"Ti1": {"Vzz_1e21_V_per_m2": -8.99, "asymmetry": 0.86, "isotope": "49Ti", "quadrupole_coupling_size_MHz": 53.7, "highest_NQR_line_MHz": 10.6}, "Ti2": {"Vzz_1e21_V_per_m2": 2.96, "asymmetry": 0.28, "isotope": "49Ti", "quadrupole_coupling_size_MHz": 17.7, "highest_NQR_line_MHz": 3.75}, "C": {"Vzz_1e21_V_per_m2": 0.12, "asymmetry": 0.94}, "Sb": {"Vzz_1e21_V_per_m2": 10.3, "asymmetry": 0.8, "Vzz_axis": "along a", "isotope": "121Sb", "quadrupole_coupling_size_MHz": 135, "highest_NQR_line_MHz": 37.0}}}, "ground_state": {"method": "r²SCAN", "program": "dft", "energy_above_hull_meV_per_atom": 0, "magnetic_order": "none"}, "notes_on_the_results": {"notes": ["By Löwdin's projections, Sb's p orbital along the axis of Vzz holds 1.19 electrons, and the two across it 1.33 each on average. These counts move charge from anions to cations, so they compare only between sites with like neighbours, and to about 0.03 electron. In our tests an imbalance of under 0.2 electron followed the gradient poorly.", "At Ti1, Ti2 and C, a coarser mesh of k-points may change the gradient by up to a quarter, or by 0.04 × 10²¹ V/m² where it is small.", "Where the asymmetry is near 1, Vzz's sign and axis say little."]}, "run_times": {"this_property": ["r²SCAN single point with electric field gradients, 2 runs (10 atoms): 12 s (1,280 k-points) and 19 s (2,880 k-points) on 16 vCPUs (AMD EPYC).", "r²SCAN single point (10 atoms, 600 k-points): 34 s on 4 vCPUs (AMD EPYC).", "Together these used 11 vCPU-minutes."]}}